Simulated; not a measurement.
{"formula": "Ba2MgAl2Sb4", "space_group": "C2/m", "property": "spin–orbit splittings at the band edges", "method": {"name": "r²SCAN with spin–orbit coupling", "program": "dft", "known_error": "In our tests on 11 semiconductors with no atom heavier than tellurium, r²SCAN's split-off energies were typically 5% under the measured ones (in Carrier and Wei, arXiv:cond-mat/0403409), while its gaps are usually too narrow, and its spin splittings have had only one test against measurement (Sakano et al., arXiv:1205.3005)."}, "notes": ["The bands, and so the gap, were made self-consistent with spin–orbit coupling, with no atom moved.", "The crystal has an inversion, which with time reversal keeps every level twofold, so no band's spins are split.", "Coordinates of k are in the reciprocal axes of the conventional cell."], "caution": "The crystal's structure or ground state is in some doubt; see the notes after the results.", "structure": {"cell": {"a": 16.756, "b": 4.332, "c": 8.068, "beta": 109.15}, "sites": [["Ba", "4i", 0.1226, 0, 0.5491], ["Mg", "2a", 0, 0, 0], ["Al", "4i", 0.3309, 0, 0.0207], ["Sb", "4i", 0.2111, 0, 0.1952], ["Sb", "4i", 0.4854, 0, 0.2397]], "relaxed_in": "r²SCAN+rVV10", "starting_structure": "a calculated one from the Alexandria database"}, "values": {"r²SCAN_gap_without_the_coupling_eV": 0.12, "r²SCAN_gap_with_the_coupling_eV": 0.13, "valence_top_at": "zone-boundary point k = (0.5, 0.5, 0)", "conduction_bottom_at": "zone-boundary point k = (1, 0, 0)", "valence_spin_splitting_meV": 0, "valence_spin_splitting_coefficient_α_eV_Å": 0, "conduction_spin_splitting_meV": 0, "conduction_spin_splitting_coefficient_α_eV_Å": 0}, "ground_state": {"method": "r²SCAN+rVV10", "program": "dft", "energy_above_hull_meV_per_atom": 61, "magnetic_order": "none"}, "notes_on_the_results": {"notes": ["Without the coupling, neither edge is a threefold level that lies clear of the other bands, so no split-off energy is given.", "The remaining notes are on the crystal's structure and ground state.", "In r²SCAN+rVV10, a gap as narrow as this crystal's is often half the real one, or less."]}, "run_times": {"this_property": ["r²SCAN single point, 2 runs (9 atoms): 10 s (36 k-points) and 14 s (160 k-points) on 4 vCPUs (AMD EPYC).", "r²SCAN single point with band energies, 2 runs (9 atoms, 80 k-points): 7 s (bands at 81 k-points) and 12 s (bands at 157 k-points) on 16 vCPUs (AMD EPYC).", "r²SCAN single point with band energies (9 atoms, 80 k-points, bands at 11 k-points): 10 s on 4 vCPUs (AMD EPYC).", "r²SCAN+SOC single point with band energies (9 atoms, 60 k-points, with a search for the band edges over many further k-points): 10 s on 16 vCPUs (AMD EPYC).", "Together these used 10 vCPU-minutes."]}}